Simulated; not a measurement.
{"molecule": "ZrOBr", "what": "How bromooxozirconium ionises, takes up an electron and breaks into ions, in the gas", "formula": "BrOZr", "about": "Each species is calculated as one molecule in vacuum, in its lowest form found. Molecules are chosen to fill series, and some have never been made.", "series": ["The ions of MOBr, in the gas", "The ions of Zr(O)X, in the gas", "The ions of ZrOBrₙ, in the gas", "Ions by the loss of O from MOBr, in the gas", "Ions by the loss of O from Zr(O)X, in the gas", "Ions by the loss of O from ZrOBrₙ, in the gas", "Ions by the loss of Br from MOBr, in the gas", "Ions by the loss of X from Zr(O)X, in the gas"], "method": {"program": "PySCF 2.15.1, with density fitting. Our own code converges most of its orbitals, by direct minimisation, moves the atoms, and does some of its sums in a faster order.", "structures": "Relaxed in ωB97X-D3(BJ) and def2-TZVP (def2-SVP on C and H past 12 atoms), with core potentials beyond Kr, and with diffuse s and p functions for an anion. Differences of its forces gave the harmonic vibrations. Hirshfeld's charges and spins rest on spherical, spin-restricted Hartree–Fock atoms in their ground configurations, with fractional fillings.", "search": "A neutral's shapes, conformers and spins were searched with the learned potential OrbMol-v2, and then with DFT. Each ion was relaxed in its likely spins, first in def2-SVP, from the neutral's structure, from forms that the potential proposed and, with up to 8 atoms, from stretched and bent ones. It's the lowest form that any start reached, even if its bonds changed. Other isomers weren't searched for, and may lie lower.", "energies": "Differences of single points on those structures, with all electrons and scalar relativity (X2C), in x2c-TZVPPall with diffuse s, p and d functions (on H, x2c-TZVPall with a diffuse s). Each electronic state is the lowest found in ωB97X-D3(BJ), and the other methods start from it. Open shells are unrestricted, and so is a singlet where that was found to lower it. The main method is ωB97M-V, whose VV10 term is added after convergence, and B2GP-PLYP is a double hybrid. Each species has the spin that is lowest in ωB97M-V, unless all three other functionals put another lower. PBE0, and r²SCAN more so, tend to spread a hole or an extra electron too widely, which makes such ions too stable. An anion counts only if it holds its electron, in ωB97M-V and at its own structure, since the energy of one that doesn't depends on the basis.", "CCSD(T)": "On BHandHLYP's determinant of the same state, in x2c-QZVPPall with diffuse s to f functions (on H, x2c-TZVPPall with diffuse s and p). The empty orbitals are cut to the natural ones with fillings over about 10⁻⁴, and MP2 adds the rest. The valence is correlated, with the outer core of groups 1 to 12 and the filled d shell of groups 13 and 14. It isn't extrapolated to a complete basis.", "shared_terms": "Every method's value includes the same spin–orbit shift, from two-component X2C with Boettger's screening, in a split-valence basis, with 30% exact and 70% non-collinear Slater exchange, whose spin part is scaled where a transition metal's spin would otherwise change. In tests that scaling itself lowered a state by up to 0.14 eV (2% of an ionisation energy), and which states had it isn't recorded. The shift can also miss much of a degenerate level's lowering, which matters most in small radicals of heavy metals. Adiabatic values and thresholds are for 0 K, with the same unscaled zero-point energies. Vertical ones have none. An affinity is positive where the anion lies below the neutral.", "neutrals_whose_search_was_refined_in_PBE0-D3(BJ)_in_dft": ["ZrBr"]}, "checks_against_measurements": ["On 24 measured vertical ionisation energies of transition metals' compounds (d⁰ and d¹⁰ halides and oxides, metallocenes and two carbonyls), ωB97M-V is off by a mean of 0.22 eV (2.3%), which passes the limit of 5% that was set beforehand, as do its trends. It had no case like this one, so this counts as unchecked.", "On 23 measured adiabatic ionisation energies of transition metals' compounds (small oxides, carbonyls, Cp compounds and three monofluorides), ωB97M-V is off by a mean of 0.22 eV (2.9%), which passes the limit of 5% that was set beforehand, as do its trends. It had no case like this one, so this counts as unchecked.", "On 36 measured adiabatic electron affinities of transition metals' compounds (mostly oxides and carbonyls, with only two halides), ωB97M-V is off by a mean of 0.20 eV (9.8%), which passes the limit of 12% that was set beforehand, as do its trends. It had no case like this one, so this counts as unchecked.", "On 14 measured vertical detachment energies (two thirds of them of metal halides' closed-shell anions), ωB97M-V is off by a mean of 0.13 eV (2.7%), but that is too few to judge. It gave no value for 1 more. Its mean signed error is -2.0%, and its largest is 0.22 eV. Its differences between related molecules are 17% off, and 5 of the 5 that are clearly not zero have the right sign. The other methods' mean errors are PBE0-D3(BJ) 11.1% on 14, r²SCAN-D4 15.0% on 14, B2GP-PLYP-D3(BJ) 5.4% on 14, CCSD(T) 1.2% on 14.", "On 16 measured thresholds of dissociative ionisation (of halomethanes, three hydrides and three carbonyls), ωB97M-V is off by a mean of 0.25 eV (2.1%), which passes the limit of 3% that was set beforehand, as do its trends. It had no case like this one, so this counts as unchecked.", "Vertical affinities and the other thresholds have no check of their own."], "check_of_the_search": "120 of these molecules, of up to 25 atoms, were drawn at random and calculated again from other starts, with twice the search. Of 63 main-group ones, 59 kept their ionisation energies and adiabatic affinity within 0.05 eV (about 0.5% of an ionisation energy), and in 1 a value changed by over 0.2 eV or only one search found the ion. Of 57 with a transition metal, 54 kept their ionisation energies and adiabatic affinity within 0.05 eV (about 0.5% of an ionisation energy), and in none a value changed by over 0.2 eV or only one search found the ion.", "check_in_a_second_code": "Psi4 1.11 repeated ωB97M-V's single points for 56 small molecules drawn at random, from its own first guess and with no search for the electronic state. Of 99 adiabatic ionisation energies and affinities, 88 agree within 0.02 eV (about 0.2% of an ionisation energy, or 1% of an affinity), and 9 differ by over 0.1 eV. In 8 of those Psi4's total energies are the higher, as they would be if it stopped in a higher state. The median difference is 0.3 meV. ", "doubts": ["Some of these results are doubtful; see the notes after them."], "ionisation": {"vertical_ionisation_energy": {"eV": {"ωB97M-V": 7.19, "PBE0-D3(BJ)": 7.24, "r²SCAN-D4": 7.22, "B2GP-PLYP-D3(BJ)": 7.12, "CCSD(T)": 7.15}, "agreement": "They agree on its sign, and span 0.12 eV (2% of ωB97M-V's).", "of_which_eV": {"spin–orbit": 0.0}}, "adiabatic_ionisation_energy": {"eV": {"ωB97M-V": 7.1, "PBE0-D3(BJ)": 7.15, "r²SCAN-D4": 7.16, "B2GP-PLYP-D3(BJ)": 7.1, "CCSD(T)": 7.12}, "agreement": "They agree on its sign, and span 0.06 eV (1% of ωB97M-V's).", "of_which_eV": {"zero-point": 0.01, "spin–orbit": 0.0}}, "the_ion's_relaxation_from_the_neutral's_structure_in_ωB97M-V_eV": -0.1, "the_orbital_that_is_emptied_in_ωB97M-V": {"percent_on": {"Zr 4d": 47, "Zr 5s": 45, "beyond the free atoms' filled and partly filled shells": 6}, "rms_radius_Å": 1.8, "without_that_electron_it_is_a": "singlet"}}, "attachment": {"vertical_electron_affinity": {"eV": {"ωB97M-V": 1.51, "PBE0-D3(BJ)": 1.45, "r²SCAN-D4": 1.41, "B2GP-PLYP-D3(BJ)": 1.4, "CCSD(T)": 1.67}, "agreement": "They agree on its sign, and span 0.27 eV (18% of ωB97M-V's).", "of_which_eV": {"spin–orbit": 0.02}}, "adiabatic_electron_affinity": {"eV": {"ωB97M-V": 1.58, "PBE0-D3(BJ)": 1.51, "r²SCAN-D4": 1.5, "B2GP-PLYP-D3(BJ)": 1.5, "CCSD(T)": 1.75}, "agreement": "They agree on its sign, and span 0.25 eV (16% of ωB97M-V's).", "of_which_eV": {"zero-point": 0.01, "spin–orbit": 0.02}}, "anion's_vertical_detachment_energy": {"eV": {"ωB97M-V": 1.63, "PBE0-D3(BJ)": 1.58, "r²SCAN-D4": 1.53, "B2GP-PLYP-D3(BJ)": 1.53, "CCSD(T)": 1.78}, "agreement": "They agree on its sign, and span 0.25 eV (15% of ωB97M-V's).", "of_which_eV": {"spin–orbit": 0.02}}, "the_ion's_relaxation_from_the_neutral's_structure_in_ωB97M-V_eV": -0.06, "the_extra_electron's_orbital_in_the_relaxed_anion_in_ωB97M-V": {"percent_on": {"Zr 5s": 65, "Zr 4d": 13, "beyond the free atoms' filled and partly filled shells": 16}, "rms_radius_Å": 2.3, "note": "One of the two states is a broken-symmetry singlet, which can make this orbital too local.", "without_that_electron_it_is_a": "doublet"}}, "breaking": {"a_threshold_is": "The least energy that an electron has to bring, for two parts at rest in their lowest forms. An ion can appear later than that, since no barrier or rate of breaking is calculated, and attachment happens only at the molecule's resonances, which aren't calculated either. A negative threshold means that the step gives out energy. To break a bond into neutrals or an ion pair, an electron usually has to excite the molecule first, which can take several eV more than the energy given. Only the breaks that are listed were calculated, and another, such as one within a ligand or the loss of H2 or HX, may need less.", "breaks": [{"parts": [{"species": "ZrBr", "name": "zirconium monobromide", "spins": {"ZrBr": "quartet", "ZrBr⁺": "triplet", "ZrBr⁻": "triplet"}, "in_ωB97M-V_eV": {"adiabatic ionisation energy": 6.49, "adiabatic electron affinity": 1.18}}, {"species": "O", "name": "oxygen atom", "spins": {"O": "triplet", "O⁺": "quartet", "O⁻": "doublet"}, "in_ωB97M-V_eV": {"adiabatic ionisation energy": 13.79, "adiabatic electron affinity": 1.47}}], "thresholds": [{"bond dissociation energy at 0 K": "ZrOBr → ZrBr + O", "eV": {"ωB97M-V": 7.78, "PBE0-D3(BJ)": 7.63, "r²SCAN-D4": 7.82, "B2GP-PLYP-D3(BJ)": 8.06, "CCSD(T)": 8.08}, "agreement": "They agree on its sign, and span 0.45 eV (6% of ωB97M-V's).", "of_which_eV": {"zero-point": -0.07, "spin–orbit": -0.01}}, {"dissociative ionisation": "e⁻ + ZrOBr → ZrBr⁺ + O + 2 e⁻", "eV": {"ωB97M-V": 14.27, "PBE0-D3(BJ)": 14.21, "r²SCAN-D4": 14.44, "B2GP-PLYP-D3(BJ)": 14.47, "CCSD(T)": 14.53}, "agreement": "They agree on its sign, and span 0.32 eV (2% of ωB97M-V's).", "of_which_eV": {"zero-point": -0.07, "spin–orbit": -0.01}, "dissociation_energy_of_ZrOBr⁺_into_these_in_ωB97M-V_eV": 7.17}, {"dissociative ionisation": "e⁻ + ZrOBr → ZrBr + O⁺ + 2 e⁻", "eV": {"ωB97M-V": 21.57, "PBE0-D3(BJ)": 21.46, "r²SCAN-D4": 21.51, "B2GP-PLYP-D3(BJ)": 21.7, "CCSD(T)": 21.58}, "agreement": "They agree on its sign, and span 0.24 eV (1% of ωB97M-V's).", "of_which_eV": {"zero-point": -0.07, "spin–orbit": -0.01}, "dissociation_energy_of_ZrOBr⁺_into_these_in_ωB97M-V_eV": 14.47}, {"dissociative attachment": "e⁻ + ZrOBr → ZrBr⁻ + O", "eV": {"ωB97M-V": 6.6, "PBE0-D3(BJ)": 6.65, "r²SCAN-D4": 6.89, "B2GP-PLYP-D3(BJ)": 6.93, "CCSD(T)": 6.73}, "agreement": "They agree on its sign, and span 0.33 eV (5% of ωB97M-V's).", "of_which_eV": {"zero-point": -0.08, "spin–orbit": -0.01}, "dissociation_energy_of_ZrOBr⁻_into_these_in_ωB97M-V_eV": 8.18}, {"dissociative attachment": "e⁻ + ZrOBr → ZrBr + O⁻", "eV": {"ωB97M-V": 6.31, "PBE0-D3(BJ)": 6.27, "r²SCAN-D4": 6.33, "B2GP-PLYP-D3(BJ)": 6.68, "CCSD(T)": 6.69}, "agreement": "They agree on its sign, and span 0.42 eV (7% of ωB97M-V's).", "of_which_eV": {"zero-point": -0.07, "spin–orbit": -0.01}, "dissociation_energy_of_ZrOBr⁻_into_these_in_ωB97M-V_eV": 7.89}, {"ion pair": "e⁻ + ZrOBr → ZrBr⁺ + O⁻ + e⁻", "eV": {"ωB97M-V": 12.81, "PBE0-D3(BJ)": 12.84, "r²SCAN-D4": 12.95, "B2GP-PLYP-D3(BJ)": 13.1, "CCSD(T)": 13.14}, "agreement": "They agree on its sign, and span 0.33 eV (3% of ωB97M-V's).", "of_which_eV": {"zero-point": -0.07, "spin–orbit": -0.01}}]}, {"parts": [{"species": "ZrO", "name": "zirconium monoxide", "spins": {"ZrO": "singlet", "ZrO⁺": "doublet", "ZrO⁻": "doublet"}, "in_ωB97M-V_eV": {"adiabatic ionisation energy": 6.68, "adiabatic electron affinity": 1.12}}, {"species": "Br", "name": "bromine atom", "spins": {"Br": "doublet", "Br⁺": "triplet", "Br⁻": "singlet"}, "in_ωB97M-V_eV": {"adiabatic ionisation energy": 11.71, "adiabatic electron affinity": 3.23}}], "thresholds": [{"bond dissociation energy at 0 K": "ZrOBr → ZrO + Br", "eV": {"ωB97M-V": 4.09, "PBE0-D3(BJ)": 4.26, "r²SCAN-D4": 4.33, "B2GP-PLYP-D3(BJ)": 4.24, "CCSD(T)": 4.07}, "agreement": "They agree on its sign, and span 0.26 eV (6% of ωB97M-V's).", "of_which_eV": {"zero-point": -0.03, "spin–orbit": -0.16}}, {"dissociative ionisation": "e⁻ + ZrOBr → ZrO⁺ + Br + 2 e⁻", "eV": {"ωB97M-V": 10.76, "PBE0-D3(BJ)": 10.96, "r²SCAN-D4": 11.11, "B2GP-PLYP-D3(BJ)": 11.0, "CCSD(T)": 10.96}, "agreement": "They agree on its sign, and span 0.35 eV (3% of ωB97M-V's).", "of_which_eV": {"zero-point": -0.02, "spin–orbit": -0.15}, "dissociation_energy_of_ZrOBr⁺_into_these_in_ωB97M-V_eV": 3.66}, {"dissociative ionisation": "e⁻ + ZrOBr → ZrO + Br⁺ + 2 e⁻", "eV": {"ωB97M-V": 15.8, "PBE0-D3(BJ)": 16.01, "r²SCAN-D4": 16.15, "B2GP-PLYP-D3(BJ)": 15.91, "CCSD(T)": 15.75}, "agreement": "They agree on its sign, and span 0.40 eV (3% of ωB97M-V's).", "of_which_eV": {"zero-point": -0.03, "spin–orbit": -0.21}, "dissociation_energy_of_ZrOBr⁺_into_these_in_ωB97M-V_eV": 8.69}, {"dissociative attachment": "e⁻ + ZrOBr → ZrO⁻ + Br", "eV": {"ωB97M-V": 2.97, "PBE0-D3(BJ)": 3.12, "r²SCAN-D4": 3.26, "B2GP-PLYP-D3(BJ)": 3.16, "CCSD(T)": 2.87}, "agreement": "They agree on its sign, and span 0.39 eV (13% of ωB97M-V's).", "of_which_eV": {"zero-point": -0.03, "spin–orbit": -0.16}, "dissociation_energy_of_ZrOBr⁻_into_these_in_ωB97M-V_eV": 4.55}, {"dissociative attachment": "e⁻ + ZrOBr → ZrO + Br⁻", "eV": {"ωB97M-V": 0.86, "PBE0-D3(BJ)": 0.99, "r²SCAN-D4": 1.01, "B2GP-PLYP-D3(BJ)": 1.01, "CCSD(T)": 0.81}, "agreement": "They agree on its sign, and span 0.20 eV (23% of ωB97M-V's).", "of_which_eV": {"zero-point": -0.03, "spin–orbit": 0.0}, "dissociation_energy_of_ZrOBr⁻_into_these_in_ωB97M-V_eV": 2.44}, {"ion pair": "e⁻ + ZrOBr → ZrO⁺ + Br⁻ + e⁻", "eV": {"ωB97M-V": 7.53, "PBE0-D3(BJ)": 7.7, "r²SCAN-D4": 7.78, "B2GP-PLYP-D3(BJ)": 7.77, "CCSD(T)": 7.7}, "agreement": "They agree on its sign, and span 0.25 eV (3% of ωB97M-V's).", "of_which_eV": {"zero-point": -0.02, "spin–orbit": 0.0}}]}], "notes": ["In ωB97M-V the lowest dissociative ionisation here is e⁻ + ZrOBr → ZrO⁺ + Br + 2 e⁻, at 10.76 eV. It's the lowest in the other methods too.", "In ωB97M-V the lowest dissociative attachment here is e⁻ + ZrOBr → ZrO + Br⁻, at 0.86 eV. It's the lowest in the other methods too."]}, "structures": [{"species": "ZrOBr", "spin": "doublet", "⟨S²⟩_in_ωB97M-V": 0.75, "starts_relaxed": {"by the learned potential": 8, "by DFT": 5}, "in_ωB97X-D3(BJ)": {"parts": [{"part": "Zr", "count": 1, "Hirshfeld_charge_e": 0.68, "Hirshfeld_spin": 0.98}, {"part": "O", "count": 1, "distances_Å": {"Zr–O": 1.719}, "Hirshfeld_charge_e": -0.45, "Hirshfeld_spin": 0.0}, {"part": "Br", "count": 1, "distances_Å": {"Zr–Br": 2.505}, "Hirshfeld_charge_e": -0.22, "Hirshfeld_spin": 0.02}], "angles_degrees": {"Br–Zr–O": [112]}, "zero_point_energy_eV": 0.09, "harmonic_wavenumbers_cm⁻¹": "150 294 1001", "atoms_Å": "Zr 0.000 0.000 0.000; O 1.582 0.573 -0.354; Br -1.714 0.888 -1.597"}}, {"species": "ZrOBr⁺", "spin": "singlet", "spins_relaxed": ["singlet", "triplet"], "starts_relaxed": {"by the learned potential": 24, "by DFT": 9}, "in_ωB97X-D3(BJ)": {"parts": [{"part": "Zr", "count": 1, "Hirshfeld_charge_e": 1.34}, {"part": "O", "count": 1, "distances_Å": {"Zr–O": 1.681}, "Hirshfeld_charge_e": -0.33}, {"part": "Br", "count": 1, "distances_Å": {"Zr–Br": 2.421}, "Hirshfeld_charge_e": -0.01}], "angles_degrees": {"Br–Zr–O": [108]}, "zero_point_energy_eV": 0.1, "harmonic_wavenumbers_cm⁻¹": "182 348 1076", "atoms_Å": "Zr 0.000 0.000 0.000; O 1.496 0.630 -0.439; Br -1.654 0.822 -1.564"}}, {"species": "ZrOBr⁻", "spin": "singlet", "⟨S²⟩_in_ωB97M-V": 0.29, "spins_relaxed": ["singlet", "triplet"], "electronic_energies_of_other_low_spins_over_this_one_eV": {"triplet": {"ωB97M-V": 0.24, "PBE0-D3(BJ)": 0.11, "r²SCAN-D4": 0.07, "B2GP-PLYP-D3(BJ)": 0.2}}, "starts_relaxed": {"by the learned potential": 40, "by DFT": 16}, "in_ωB97X-D3(BJ)": {"parts": [{"part": "Zr", "count": 1, "Hirshfeld_charge_e": -0.09, "Hirshfeld_spin": 0.0}, {"part": "O", "count": 1, "distances_Å": {"Zr–O": 1.75}, "Hirshfeld_charge_e": -0.54, "Hirshfeld_spin": 0.0}, {"part": "Br", "count": 1, "distances_Å": {"Zr–Br": 2.595}, "Hirshfeld_charge_e": -0.37, "Hirshfeld_spin": 0.0}], "angles_degrees": {"Br–Zr–O": [114]}, "zero_point_energy_eV": 0.081, "harmonic_wavenumbers_cm⁻¹": "133 242 936", "atoms_Å": "Zr 0.000 0.000 0.000; O 1.637 0.512 -0.345; Br -1.764 0.859 -1.698"}}], "notes_on_the_results": {"doubts": ["ωB97M-V is 0.38 eV from CCSD(T) for e⁻ + ZrOBr → ZrBr + O⁻, so the main value is unsure.", "CCSD(T) is unsure, since its triples move it by 0.68 eV for e⁻ + ZrOBr → ZrBr + O⁺ + 2 e⁻ (and over 0.6 eV for 1 more threshold).", "In ωB97M-V, ZrOBr⁻ is a mixture of spins (⟨S²⟩ is 0.29, against 0.00 for a pure singlet), and no energy is corrected for that.", "The doublet of ZrBr lies too close to its quartet to be sure of its spin.", "In the reference determinant of B2GP-PLYP-D3(BJ), ZrBr⁻ is a mixture of spins (⟨S²⟩ is 2.22, against 2.00 for a pure triplet), which makes B2GP-PLYP-D3(BJ) less sure.", "The methods disagree on the spin of ZrO: the triplet is lower in PBE0-D3(BJ) and r²SCAN-D4, by up to 0.09 eV. The relaxed ZrO is taken as the singlet in every method.", "In ωB97M-V, ZrO is a mixture of spins (⟨S²⟩ is 0.49, against 0.00 for a pure singlet), and no energy is corrected for that.", "In the reference determinant of CCSD(T), ZrOBr⁻ at the neutral's structure is a mixture of spins (⟨S²⟩ is 0.56, against 0.00 for a pure singlet), which makes CCSD(T) and B2GP-PLYP-D3(BJ) less sure."]}, "run_times": ["search over shapes, conformers and spins, with the learned potential OrbMol-v2, 2 runs (2 to 3 atoms): 12 s each on 4 vCPUs (AMD EPYC).", "ωB97X-D3(BJ) relaxations of a neutral species, with its vibrations, and its single points in four functionals and with spin–orbit coupling, and its ions at that structure, its Hartree–Fock orbitals and its dipole in small fields, in PySCF, 5 runs (1 to 3 atoms): 18 to 507 s each on 4 vCPUs (AMD EPYC).", "CCSD(T) in a quadruple-zeta basis, in PySCF, 3 runs (3 atoms): 33 to 491 s each on 8 vCPUs (AMD EPYC, Intel Xeon).", "search over the ions' shapes, conformers and spins, with the learned potential OrbMol-v2 (3 atoms): 21 s on 4 vCPUs (AMD EPYC).", "ωB97X-D3(BJ) relaxations of a cation, with its vibrations, and its single points in four functionals and with spin–orbit coupling, in PySCF, 5 runs (1 to 3 atoms): 7 to 233 s each on 4 vCPUs (AMD EPYC).", "ωB97X-D3(BJ) relaxations of an anion, with its vibrations, and its single points in four functionals and with spin–orbit coupling, in PySCF, 5 runs (1 to 3 atoms): 10 to 545 s each on 4 vCPUs (AMD EPYC).", "CCSD(T) in a quadruple-zeta basis, in PySCF, 12 runs (1 to 2 atoms): 5 to 212 s each on 4 vCPUs (AMD EPYC, Intel Xeon).", "a repeat of two charges' ωB97M-V single points, for the orbital between them, in PySCF, 2 runs (3 atoms): 51 to 74 s each on 4 vCPUs (AMD EPYC, Intel Xeon)."]}